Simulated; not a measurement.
{"formula": "Cs8H5F3", "space_group": "R-3m", "property": "electric field gradients and quadrupole couplings", "method": {"name": "r²SCAN+rVV10", "program": "dft", "known_error": "In our tests on 74 crystals, 83 quadrupole couplings of various elements lay typically 10% from the measured ones, and within 25% four times in five, though small ones can be far off."}, "notes": ["The gradients are for atoms at rest. Vzz is the tensor's principal value of largest size. A coupling is the size of eQVzz/h, for the isotope's tabulated quadrupole moment Q (Stone, IAEA, INDC(NDS)-0833, 2021). A site's number counts its element's sites in the structure's order.", "Our tests had no ²H.", "The remaining notes are on the crystal's structure and ground state.", "The gap in r²SCAN+rVV10 is typically 20 to 30% too narrow, by our tests."], "values": {"sites": {"Cs1": {"Vzz_1e21_V_per_m2": 0.092, "asymmetry": 0.0, "Vzz_axis": "along c", "isotope": "133Cs", "quadrupole_coupling_size_MHz": 0.0077, "highest_NQR_line_MHz": 0.0016}, "Cs2": {"Vzz_1e21_V_per_m2": 0.56, "asymmetry": 0.16, "Vzz_axis": "at 79° to its shortest bond (to F)", "isotope": "133Cs", "quadrupole_coupling_size_MHz": 0.046, "highest_NQR_line_MHz": 0.01}, "H1": {"Vzz_1e21_V_per_m2": -0.013, "asymmetry": 0.0, "isotope": "2H", "quadrupole_coupling_size_MHz": 0.0009, "highest_NQR_line_MHz": 0.0007}, "H2": {"Vzz_1e21_V_per_m2": 0.015, "asymmetry": 0.0, "isotope": "2H", "quadrupole_coupling_size_MHz": 0.001, "highest_NQR_line_MHz": 0.0008}, "H3": {"Vzz_1e21_V_per_m2": 0.009, "asymmetry": 0.68, "isotope": "2H", "quadrupole_coupling_size_MHz": 0.0007, "highest_NQR_line_MHz": 0.0006}, "F": {"Vzz_1e21_V_per_m2": 0.051, "asymmetry": 0.22}}}, "structure": {"cell": {"a": 8.669, "c": 21.319}, "sites": [["Cs", "6c", 0, 0, 0.2544], ["Cs", "18h", 0.163, 0.837, 0.5869], ["H", "3a", 0, 0, 0], ["H", "3b", 0, 0, 0.5], ["H", "9d", 0.5, 0, 0.5], ["F", "9e", 0.5, 0, 0]], "relaxed_in": "r²SCAN+rVV10", "starting_structure": "a calculated one from the Alexandria database"}, "ground_state": {"method": "r²SCAN+rVV10", "program": "dft", "energy_above_hull_meV_per_atom": 8, "magnetic_order": "none"}, "run_times": {"this_property": ["r²SCAN+rVV10 single point with electric field gradients (16 atoms, 108 k-points): 30 s on 4 vCPUs (Intel Xeon)."]}}